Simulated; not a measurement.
{"formula": "Sr2NiPd3Sb4", "space_group": "P-4m2", "property": "relaxed structure and formation energy", "method": {"name": "r²SCAN", "program": "dft", "known_error": "On compounds other than oxides and halides in our tests, it missed measured formation enthalpies by 0.06 eV per atom and volumes by 1.6% on average. Its competing phases and elements may have used any of our builds. Put on one zero, their energies agreed within 0.13 meV per atom in nine of ten, but about one magnetic run in fifty ended in another state."}, "notes": ["A learned potential took the relaxation's first steps, and DFT finished it. No distortion of lower symmetry was looked for, except any that an order of spins or orbitals brings, so the crystal may be unstable against one.", "The values with spin–orbit coupling rest on a further run, with no atom moved. All the others leave it out.", "The hull is built from a list of measured and predicted phases of these elements, in the same method. Most of those were relaxed by a learned potential and then loosely by DFT, which in a few left the potential's cell as it was.", "In our tests the cohesive energies of 22 transition metals missed by 0.4 eV per atom on average, and a compound carries its elements' errors in proportion.", "The states at the Fermi level are averaged over about 0.1 eV.", "A label such as Pd1 counts that element's sites, in the structure's order.", "Our list of phases has no other structure of this formula, so none was compared."], "values": {"formation_energy_eV_per_atom": -0.743, "energy_above_hull_meV_per_atom": 26, "cohesive_energy_eV_per_atom": 3.82, "band_gap_eV": 0.0, "states_at_fermi_level_per_eV_per_atom": 0.46, "unenhanced_sommerfeld_coefficient_mJ_per_K2_per_mol_of_atoms": 1.09, "density_g_per_cm3": 7.54, "volume_Å3_per_atom": 22.92, "magnetic_order": "none", "formation_energy_with_spin_orbit_eV_per_atom": -0.738, "band_gap_with_spin_orbit_eV": 0.0, "states_at_fermi_level_with_spin_orbit_per_eV_per_atom": 0.46, "dimensions_of_bonding": 3, "is_polar": false, "nearest_neighbours_Å": {"Ni–Sb": 2.64, "Pd–Sb": 2.64, "Sr–Ni": 3.45}, "neighbours": {"Sr": "2 Ni at 3.45 Å, 6 Pd (2 at 3.45 and 4 at 3.54 Å) and 8 Sb (4 at 3.51 and 4 at 3.63 Å) [1 more Sb at 3.85 Å]", "Ni": "4 Sb at 2.64 Å, 4 Pd at 3.27 Å and 4 Sr at 3.45 Å", "Pd1": "4 Sb at 2.64 Å, 4 Ni at 3.27 Å and 4 Sr at 3.45 Å", "Pd2": "5 Sb (1 at 2.66 and 4 at 2.71 Å) and 4 Sr at 3.54 Å", "Sb1 and Sb2": "4 Pd at 2.71 Å, 4 Sb at 3.27 Å and 4 Sr at 3.63 Å [distorted cuboctahedron]", "Sb3": "2 Ni at 2.64 Å, 3 Pd (2 at 2.64 and 1 at 2.66 Å) and 4 Sr at 3.51 Å [1 more Sr at 3.85 Å]"}, "lowest_mixture_of_other_formulas": [{"formula": "Sr3Pd4Sb4", "space_group": "Immm", "share_of_atoms": 0.55, "formation_energy_eV_per_atom": -0.929, "structure_is_from": "Alexandria"}, {"formula": "SrPd2Sb2", "space_group": "P4/nmm", "share_of_atoms": 0.25, "formation_energy_eV_per_atom": -0.828, "structure_is_from": "the Materials Project"}, {"formula": "NiSb", "space_group": "P6_3/mmc", "share_of_atoms": 0.2, "formation_energy_eV_per_atom": -0.255, "structure_is_from": "the Materials Project"}], "energy_above_that_mixture_meV_per_atom": 26}, "structure": {"cell": {"a": 4.618, "c": 10.748}, "sites": [["Sr", "2g", 0, 0.5, 0.2389], ["Ni", "1a", 0, 0, 0], ["Pd", "1b", 0.5, 0.5, 0], ["Pd", "2g", 0, 0.5, 0.6328], ["Sb", "1c", 0.5, 0.5, 0.5], ["Sb", "1d", 0, 0, 0.5], ["Sb", "2g", 0, 0.5, 0.8804]], "relaxed_in": "r²SCAN", "before_relaxation": {"source": "a calculated one from the Alexandria database", "space_group": "P-4m2", "cell": {"a": 4.662, "c": 10.784}, "sites": [["Sr", "2g", 0, 0.5, 0.2379], ["Ni", "1a", 0, 0, 0], ["Pd", "1b", 0.5, 0.5, 0], ["Pd", "2g", 0, 0.5, 0.6334], ["Sb", "1c", 0.5, 0.5, 0.5], ["Sb", "1d", 0, 0, 0.5], ["Sb", "2g", 0, 0.5, 0.8809]]}}, "notes_on_the_results": {"notes": ["The formation energy is relative to fcc Sr (ferromagnetic in r²SCAN, unlike the real metal; the moments lower that metal by about 8 meV per Sr atom), ferromagnetic fcc Ni, fcc Pd (ferromagnetic in r²SCAN, unlike the real metal; the moments lower that metal by about 10 meV per Pd atom) and rhombohedral Sb.", "No lower state came from starting with parallel or opposed spins."]}, "run_times": {"relaxation_and_ground_state": ["The learned potential PET-OMat, first guess at the structure, which DFT may not use (10 atoms): 11 s on 4 vCPUs (AMD EPYC).", "r²SCAN single point, 6 runs (10 atoms): from 14 s (144 k-points, light settings) to 28 s (384 k-points) on 4 vCPUs (AMD EPYC), summing to 2.3 min.", "r²SCAN single point, 3 runs (20 atoms, 72 k-points, spin-polarised, light settings): 21 to 28 s each on 16 vCPUs (AMD EPYC), summing to 71 s.", "r²SCAN relaxation (10 atoms, 192 k-points, 4 steps): 11 s on 16 vCPUs (AMD EPYC).", "r²SCAN single point with band energies (10 atoms, 196 k-points, bands at 111 k-points): 18 s on 16 vCPUs (AMD EPYC).", "r²SCAN single point with density of states (10 atoms, 147 k-points, 1,176-point k-mesh for the density of states): 18 s on 16 vCPUs (AMD EPYC).", "r²SCAN+SOC single point with density of states (10 atoms, 147 k-points, 1,176-point k-mesh for the density of states): 63 s on 16 vCPUs (AMD EPYC).", "Together these used 58 vCPU-minutes."]}}